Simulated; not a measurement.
{"formula": "WO3N2H4", "space_group": "P3_221", "property": "band gap under pressure", "method": {"name": "r²SCAN+U+rVV10 (U = 3 eV on W), from cells of slightly less and more volume with the shape and atoms relaxed, at 0 K", "program": "dft", "known_error": "In our tests of r²SCAN on nine mostly stiff crystals without moments, the gap's dE/d ln V was on average 1.0 eV from the measured one and its dE/dP 7 meV per GPa, though a soft crystal's error per GPa can be many times that."}, "notes": ["Its molecules, chains or layers are only weakly bound to one another, so the modulus, and any slope per GPa, is rough.", "The slopes leave out spin–orbit coupling, which can change them.", "The remaining notes are on the crystal's structure and ground state.", "In our tests on oxides, the gap in r²SCAN with a U missed measured ones by 0.5 eV on average, and was about as often too wide as too narrow.", "With spin–orbit coupling a gap in r²SCAN+U+rVV10 is usually too narrow, so it needn't be nearer the real one than the gap without."], "caution": "Some of these results are doubtful; see the notes after them.", "values": {"gap_slope_with_pressure_meV_per_GPa": -33.0, "gap_slope_with_log_volume_eV": 1.26, "least_direct_gap_slope_with_log_volume_eV": 0.9, "hydrostatic_bulk_modulus_GPa": 38.2}, "structure": {"cell": {"a": 5.749, "c": 9.195}, "sites": [["W", "3a", 0.1915, 0, "2/3"], ["O", "3b", 0.7995, 0, "1/6"], ["O", "6c", 0.2378, 0.4936, 0.2527], ["N", "6c", 0.006, 0.2567, 0.7547], ["H", "6c", 0.1242, 0.4512, 0.7199], ["H", "6c", 0.184, 0.3883, 0.9457]], "relaxed_in": "r²SCAN+U+rVV10 (U = 3 eV on W)", "starting_structure": "a measured one from the Crystallography Open Database"}, "ground_state": {"method": "r²SCAN+U+rVV10", "program": "dft", "energy_above_hull_meV_per_atom": 101, "band_gap_eV": 3.78, "band_gap_with_spin_orbit_eV": 3.61, "magnetic_order": "none"}, "notes_on_the_results": {"notes": ["With 2% less and more volume (steps of 0.02 in ln V), and the shape and atoms relaxed, the pressure changes by +0.81 and −0.72 GPa, which is a bulk modulus of 38.2 GPa. Each 1% of volume changes a by 0.33% and c by 0.34%.", "The r²SCAN+U+rVV10 gap changes by −24 meV when squeezed and by +26 meV when stretched, so dE/d ln V is 1.26 eV and dE/dP is −33.0 meV per GPa.", "The least direct gap changes by −17 meV when squeezed and by +19 meV when stretched, so its dE/d ln V is 0.90 eV and its dE/dP is −23.5 meV per GPa.", "A slope of under 1 eV in the volume is within the method's error, so even its sign is unsure."]}, "run_times": {"this_property": ["r²SCAN+U+rVV10 relaxation in a fixed cell, 5 runs (30 atoms, 196 k-points): from 10 s (1 step) to 40 s (7 steps) on 16 vCPUs (AMD EPYC), summing to 2.2 min.", "r²SCAN+U+rVV10 single point with band energies, 3 runs (30 atoms, 196 k-points, bands at 38 k-points): 12 to 29 s each on 16 vCPUs, summing to 54 s.", "Together these used 49 vCPU-minutes."]}}